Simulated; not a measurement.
{"formula": "YVO4", "space_group": "Cmcm", "property": "spin–orbit splittings at the band edges", "method": {"name": "r²SCAN with spin–orbit coupling", "program": "dft", "known_error": "In our tests on 11 semiconductors with no atom heavier than tellurium, r²SCAN's split-off energies were typically 5% under the measured ones (in Carrier and Wei, arXiv:cond-mat/0403409), while its gaps are usually too narrow, and its spin splittings have had only one test against measurement (Sakano et al., arXiv:1205.3005)."}, "notes": ["The bands, and so the gap, were made self-consistent with spin–orbit coupling, with no atom moved.", "The crystal has an inversion, which with time reversal keeps every level twofold, so no band's spins are split.", "Coordinates of k are in the reciprocal axes of the conventional cell.", "The remaining notes are on the crystal's structure and ground state.", "In our tests on thirteen oxides of pentavalent V, the gap in r²SCAN was from 13% narrower than the measured one to 30% wider, and more often wider."], "structure": {"cell": {"a": 5.781, "b": 8.639, "c": 7.165}, "sites": [["Y", "4a", 0, 0, 0], ["V", "4c", 0, 0.3648, 0.25], ["O", "8f", 0, 0.2555, 0.0582], ["O", "8g", 0.2452, 0.9757, 0.25]], "relaxed_in": "r²SCAN", "starting_structure": "a calculated one from the Open Quantum Materials Database"}, "values": {"r²SCAN_gap_without_the_coupling_eV": 3.7, "r²SCAN_gap_with_the_coupling_eV": 3.7, "valence_top_at": "zone-boundary point k = (0, 0, 0.5)", "conduction_bottom_at": "Γ", "valence_spin_splitting_meV": 0, "valence_spin_splitting_coefficient_α_eV_Å": 0, "conduction_spin_splitting_meV": 0, "conduction_spin_splitting_coefficient_α_eV_Å": 0}, "measured": ["Measured on YVO4 (I41/amd): band gap 3.78 eV (optical absorption).", "Measured on YVO4 (I41/amd): band gap 3.8 eV.", "Measured on YVO4 (I41/amd): optical gap 4.0 eV (absorption edge, approximate)."], "ground_state": {"method": "r²SCAN", "program": "dft", "energy_above_hull_meV_per_atom": 97, "magnetic_order": "none"}, "notes_on_the_results": {"notes": ["Without the coupling, neither edge is a threefold level that lies clear of the other bands, so no split-off energy is given.", "The remaining notes are on the crystal's structure and ground state.", "The crystal lies 97 meV per atom above another structure of this formula, a measured one (COD 9009764) in space group I4_1/amd."]}, "run_times": {"this_property": ["r²SCAN+SOC single point with band energies (12 atoms, 48 k-points, with a search for the band edges over many further k-points): 8 s on 16 vCPUs (AMD EPYC)."]}}